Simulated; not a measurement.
{"formula": "NaCu2NbS4", "space_group": "Ama2", "property": "effective masses", "method": {"name": "r²SCAN without spin–orbit coupling or phonons, as the bare bands' conductivity masses, averaged over each edge's carriers at 300 K", "program": "The DFT code and BoltzTraP2 26.3.1", "known_error": "In our tests against HSE06 with spin–orbit coupling, r²SCAN's mean masses were 8% off for the electrons of 12 semiconductors and 13% off for the holes of nine, which were mostly too light."}, "notes": ["A carrier's mass is the harmonic mean over directions.", "The distance to the next band is the least at one k-point, among the states within 0.1 eV of the edge.", "Coordinates of k are in the reciprocal axes of the conventional cell.", "The remaining notes are on the crystal's structure and ground state.", "r²SCAN puts Cu's and Ag's filled d levels too high, so such a compound's gap is typically 0.6 to 1.1 eV too narrow, and can close."], "values": {"electron_mass_mₑ": 1.9, "electron_masses_by_direction_mₑ": {"along a": 0.94, "along c": 2.0, "along b": 48}, "electron_density_of_states_mass_mₑ": 3.4, "effective_density_of_conduction_states_at_300_K_per_cm3": 1.5e+20, "conduction_bottom_at": "near k = (0, 0, 0.49)", "distance_to_the_next_conduction_band_eV": 0.0, "hole_mass_mₑ": 2.0, "hole_masses_by_direction_mₑ": {"along a": 0.85, "along c": 4.3, "along b": 8.2}, "hole_density_of_states_mass_mₑ": 3.4, "effective_density_of_valence_states_at_300_K_per_cm3": 1.5e+20, "valence_top_at": "zone-boundary point k = (0, 1, 0)", "distance_to_the_next_valence_band_eV": 0.0}, "structure": {"cell": {"a": 7.526, "b": 18.361, "c": 5.542}, "sites": [["Na", "4b", 0.25, 0.171, 0], ["Cu", "4a", 0, 0, 0.0813], ["Cu", "4b", 0.25, 0.3971, 0.0673], ["Nb", "4b", 0.25, 0.3896, 0.5653], ["S", "4b", 0.25, 0.2936, 0.3066], ["S", "4b", 0.25, 0.4958, 0.3324], ["S", "8c", 0.0045, 0.3962, 0.8142]], "relaxed_in": "r²SCAN", "starting_structure": "a calculated one from the Materials Project"}, "ground_state": {"method": "r²SCAN", "program": "dft", "energy_above_hull_meV_per_atom": 24, "magnetic_order": "none"}, "run_times": {"this_property": ["r²SCAN single point with band energies, 5 runs (16 atoms, 24 k-points): from 10 s (bands at 34 k-points) to 46 s (bands at 320 k-points) on 16 vCPUs (AMD EPYC), summing to 2.5 min.", "r²SCAN single point with band energies (16 atoms, 24 k-points, bands at 1 k-point): 16 s on 4 vCPUs (AMD EPYC).", "BoltzTraP2, band interpolation and Boltzmann transport (16 atoms, 9 bands, 451 irreducible k-points): 7 s on 4 vCPUs (AMD EPYC).", "Together these used 42 vCPU-minutes."]}}